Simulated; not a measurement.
{"formula": "Hf4C2AsTe", "space_group": "P-6m2", "property": "relaxed structure and formation energy", "method": {"name": "r²SCAN", "program": "dft", "known_error": "On compounds other than oxides and halides in our tests, it missed measured formation enthalpies by 0.06 eV per atom and volumes by 1.6% on average. Its competing phases and elements may have used any of our builds. Put on one zero, their energies agreed within 0.13 meV per atom in nine of ten, but about one magnetic run in fifty ended in another state."}, "notes": ["A learned potential took the relaxation's first steps, and DFT finished it. No distortion of lower symmetry was looked for, except any that an order of spins or orbitals brings, so the crystal may be unstable against one.", "The values with spin–orbit coupling rest on a further run, with no atom moved. All the others leave it out.", "The hull is built from a list of measured and predicted phases of these elements, in the same method. Most of those were relaxed by a learned potential and then loosely by DFT, which in a few left the potential's cell as it was.", "In our tests the cohesive energies of 22 transition metals missed by 0.4 eV per atom on average, and a compound carries its elements' errors in proportion.", "The states at the Fermi level are averaged over about 0.1 eV.", "A label such as Hf1 counts that element's sites, in the structure's order.", "Our list of phases has no other structure of this formula, so none was compared."], "structure": {"cell": {"a": 3.475, "c": 12.736}, "sites": [["Hf", "2g", 0, 0, 0.3325], ["Hf", "2h", "1/3", "2/3", 0.1445], ["C", "2i", "2/3", "1/3", 0.2402], ["As", "1a", 0, 0, 0], ["Te", "1d", "1/3", "2/3", 0.5]], "relaxed_in": "r²SCAN", "before_relaxation": {"source": "a calculated one from the Open Quantum Materials Database", "space_group": "P-6m2", "cell": {"a": 3.467, "c": 12.864}, "sites": [["Hf", "2g", 0, 0, 0.3325], ["Hf", "2h", "1/3", "2/3", 0.146], ["C", "2i", "2/3", "1/3", 0.2401], ["As", "1a", 0, 0, 0], ["Te", "1d", "1/3", "2/3", 0.5]]}}, "values": {"formation_energy_eV_per_atom": -1.02, "energy_above_hull_meV_per_atom": 48, "cohesive_energy_eV_per_atom": 6.75, "band_gap_eV": 0.0, "states_at_fermi_level_per_eV_per_atom": 0.29, "unenhanced_sommerfeld_coefficient_mJ_per_K2_per_mol_of_atoms": 0.69, "density_g_per_cm3": 11.72, "volume_Å3_per_atom": 16.65, "magnetic_order": "none", "formation_energy_with_spin_orbit_eV_per_atom": -1.017, "band_gap_with_spin_orbit_eV": 0.0, "states_at_fermi_level_with_spin_orbit_per_eV_per_atom": 0.29, "dimensions_of_bonding": 3, "is_polar": false, "nearest_neighbours_Å": {"Hf–C": 2.33, "Hf–As": 2.72, "Hf–Te": 2.93}, "neighbours": {"Hf1": "3 C at 2.33 Å, 3 Te at 2.93 Å and 9 Hf (3 at 3.12 and 6 at 3.48 Å) [HfC₃Te₃ octahedron, angles 73 to 97°]", "Hf2": "3 C at 2.35 Å, 3 As at 2.72 Å and 10 Hf (3 at 3.12, 6 at 3.48 and 1 at 3.68 Å) [HfC₃As₃ octahedron, angles 79 to 95°]", "C": "6 Hf (3 at 2.33 and 3 at 2.35 Å)", "As": "6 Hf at 2.72 Å", "Te": "6 Hf at 2.93 Å and 6 Te at 3.48 Å"}, "lowest_mixture_of_other_formulas": [{"formula": "Hf6C4As", "space_group": "Cmcm", "share_of_atoms": 0.688, "formation_energy_eV_per_atom": -1.072, "structure_is_by_analogy": true}, {"formula": "Hf2AsTe2", "space_group": "R-3m", "share_of_atoms": 0.312, "formation_energy_eV_per_atom": -1.059, "structure_is_from": "Alexandria"}], "energy_above_that_mixture_meV_per_atom": 48}, "notes_on_the_results": {"notes": ["Through its 3 C and 3 Te, Hf1 shares a face with 1 Hf, edges with 9 Hf, and corners with 9 Hf (Hf–C/Te–Hf 140 to 179°). Through its 3 C and 3 As, Hf2 shares a face with 1 Hf, edges with 9 Hf, and corners with 9 Hf (Hf–C/As–Hf 137 to 179°).", "The formation energy is relative to hcp Hf, graphite, black As (not its usual form) and trigonal Te.", "No lower state came from starting with parallel spins."]}, "run_times": {"relaxation_and_ground_state": ["The learned potential PET-MAD, first guess at the structure, which DFT may not use (8 atoms): 16 s on 4 vCPUs (AMD EPYC).", "r²SCAN single point, 5 runs (8 atoms): from 11 s (300 k-points, light settings) to 23 s (784 k-points) on 4 vCPUs (AMD EPYC), summing to 88 s.", "r²SCAN relaxation (8 atoms, 363 k-points, 5 steps): 24 s on 4 vCPUs (AMD EPYC).", "r²SCAN relaxation (8 atoms, 784 k-points, 5 steps): 16 s on 16 vCPUs (AMD EPYC).", "r²SCAN single point with band energies (8 atoms, 363 k-points, bands at 180 k-points): 35 s on 4 vCPUs (AMD EPYC).", "r²SCAN single point with density of states (8 atoms, 243 k-points, 1,944-point k-mesh for the density of states): 26 s on 4 vCPUs (AMD EPYC).", "r²SCAN+SOC single point with density of states (8 atoms, 243 k-points, 1,944-point k-mesh for the density of states): 26 s on 16 vCPUs (AMD EPYC).", "Together these used 24 vCPU-minutes."]}}